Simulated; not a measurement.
{"film": "amorphous In–Ga–Zn oxide (In:Ga:Zn = 2:1:2)", "defect": "an oxygen vacancy", "method": "Plane-wave PAW DFT in VASP 6.6.1, with the potentials In_d, Ga_d_GW, Zn, O and H, at 450 eV, in a periodic amorphous cell of about 72 metal atoms, made self-consistent at the one k-point (¼, ¼, ¼). Each run begins with a rough one in PBEsol, which in a charged cell gives a BRMIX warning, as it starts from neutral atoms. Every run is a single point at a structure that r²SCAN relaxed in our DFT code, in a cell that a learned potential had quenched. A defect's structure is a minimum from a search about one site. It needn't be the lowest there, nor its charge the stable one. The cell has one defect for about 100 O, and a uniform background cancels any charge. Its O are matched to the perfect film's by the least movement, which also names any vacant site, and a distance from the defect is from the nearest of that site and its H. r²SCAN and LAK are meta-GGAs, and HSE06 is a screened hybrid. A quadrupole coupling, as NMR sees it, is C_Q = eQV_zz/h, where V_zz is the largest principal value in size of the electric field gradient at the nucleus, with the atoms at rest and no spin. η is that tensor's asymmetry, from 0 to 1, and near 1 the sign of C_Q means little. Q is 2.85783 for ²H, −25.58 for ¹⁷O, 772 for ¹¹⁵In, 107 for ⁷¹Ga and 122 for ⁶⁷Zn, in mb (Pyykkö, Mol. Phys. 116, 1328, 2018), the last good to 8%. The cores are frozen, so their polarisation is left out. The atoms described are any H, any hydroxyl's O, the nearest metal to any H on metal and, where electrons are trapped, the nearby metal or pair of metals whose spheres gain most s electrons in r²SCAN. Beside an H, those must also match the metals that hold the electrons in our DFT code. If that leaves no O or no metal, the most changed one is added, which is that within 4 Å whose 1s level the defect moves most, up or down. In, Ga and Zn count as bonded to O within 2.65, 2.35 and 2.5 Å, and to H within 2.45, 2.2 and 2.25, and H to O within 1.3.", "film's_making": "The film is modelled by 7 cubic, periodic and stoichiometric cells of 161 atoms, with no surface and no hydrogen of their own. A learned potential cooled each from a melt, at 10 K/ps from 1,900 to 700 K, at no pressure. 1 more of this film's cells was dropped for beginning to crystallise. r²SCAN relaxed the cells to zero pressure, though a cube keeps a shear stress of about 1 GPa, and aged them: it put a vacancy (neutral, and +2) or a proton at each O, or a hydride beside each metal atom, relaxed, undid that and relaxed again, and kept any form that was over 0.04 eV lower with no O–O or metal–metal bond. A wider search can still find lower ones. A sputtered or ALD film isn't made so, and its structure may differ.", "known_errors": "Against PySCF's r²SCAN with all electrons in 11 small molecules, the gradients at In, Ga and Zn were on average 10 to 12% too small with the usual potentials, and 2 to 4% with semicore ones, which free the next s and p shells. With either they were about 4% too small at O, and 3% too large at H. In four cells of amorphous InGaZnO₄, semicore potentials raised In's by 10%, Ga's by 9% and Zn's by 4%. No value here is corrected for that. In five defects' cells with the usual potentials, a cutoff of 600 eV or four k-points moved an element's in r²SCAN by under 1% on average. No larger cell was tried, and no second code has repeated a film.", "lab_check": "Against seven measured couplings of Zn, Ga and O in crystalline oxides and hydroxides, r²SCAN's median miss was 20%, which misses our bar of 15%, LAK's 20% and HSE06's 18%. r²SCAN's were 20 to 26% too small at three Ga, 43% at the one Zn, and up to 17% too large at three O. With semicore potentials, which we tried afterwards, its median miss was 18%. We found none at In or H, or in a film.", "series": "Quadrupole couplings: oxygen vacancies in amorphous In–Ga–Zn oxide (In:Ga:Zn = 2:1:2)", "cell": {"name": "cell 5, site 159", "atoms_with_no_defect": "In28 Ga14 Zn28 O91", "side_Å": 12.76, "film's_density_g/cm³": 6.03}, "charge": "+2", "metals_about_the_vacant_site_in_the_perfect_film": "InZn3", "atoms_within_4_Å_of_the_defect_or_described_below,_by_their_numbers_in_this_cell,_xyz_in_Å": "the vacant site: 0.00 0.00 0.00; Zn 43: 0.61 -0.67 1.70; O 142: 0.37 -1.88 0.26; O 92: 0.88 1.36 1.56; Zn 64: -2.39 0.09 0.27; Zn 55: -0.22 -0.28 -2.42; In 8: 1.12 2.34 -0.26; O 158: -2.03 -0.25 -1.65; O 143: 0.79 1.51 -2.14; O 157: -1.92 0.89 2.09; O 109: -2.28 -1.70 1.15; Zn 62: -1.29 -2.87 -0.05; O 129: 2.77 -1.17 -1.15; Ga 40: 1.95 -2.58 -0.28; O 131: 2.71 -0.46 1.90; O 115: -0.43 3.48 0.37; O 112: -0.14 -1.18 3.41; In 26: -0.51 2.68 2.42; O 94: 0.78 -1.78 -3.18; O 77: 3.20 1.91 -0.37; In 10: 3.98 -0.19 0.14", "nuclei": [{"nucleus": "¹⁷O of atom 92", "is": "the most changed O within 4 Å", "neighbours_(and_how_many_O_each_metal_has)": "Zn at 2.05 Å (4 O), In at 2.08 Å (4 O), In at 2.10 Å (6 O), In at 2.17 Å (5 O)", "from_the_defect_Å": 2.25, "in_the_perfect_film": "In at 2.07 Å (5 O), In at 2.08 Å (5 O), In at 2.09 Å (5 O)", "moved_from_there_Å": 1.02, "in_the_perfect_film_in_r²SCAN": {"C_Q_MHz": 3.27, "η": 0.53}, "C_Q_MHz": {"r²SCAN": 2.22, "LAK": 2.17, "HSE06": 2.28}, "η": {"r²SCAN": 0.74, "LAK": 0.66, "HSE06": 0.84}}, {"nucleus": "¹¹⁵In of atom 8", "is": "the most changed metal within 4 Å", "neighbours": "O at 2.03, 2.07, 2.08 and 2.13 Å; nearest metal In at 3.08 Å", "from_the_defect_Å": 2.61, "in_the_perfect_film": "O at 2.07, 2.10, 2.12, 2.13 and 2.23 Å; nearest metal Zn at 3.09 Å", "moved_from_there_Å": 0.49, "in_the_perfect_film_in_r²SCAN": {"C_Q_MHz": -206, "η": 0.2}, "C_Q_MHz": {"r²SCAN": 398, "LAK": 389, "HSE06": 420}, "η": {"r²SCAN": 0.47, "LAK": 0.46, "HSE06": 0.48}}], "other_atoms_within_4_Å": {"columns": "the atom (and its neighbours), its distance from the defect in Å, C_Q in MHz in the perfect film in r²SCAN, the same here in r²SCAN, LAK and HSE06, and η here in r²SCAN", "rows": ["Zn 43 (4 O) 1.92 19.2 27.0 27.5 27.5 0.50", "O 142 (GaZn2) 1.93 -2.14 4.17 3.82 4.38 0.23", "Zn 64 (4 O, was 5 O) 2.40 16.9 -18.6 -18.8 -19.5 0.83", "Zn 55 (4 O) 2.45 -20.4 -19.8 -20.1 -20.6 0.69", "O 158 (GaZn3) 2.62 3.04 3.13 3.10 3.20 0.78", "O 143 (In3Zn) 2.74 -2.58 -2.68 -2.39 -2.93 0.24", "O 157 (In2Zn2, was InZn2) 2.98 -2.19 -2.62 -2.66 -2.51 0.64", "O 109 (GaZn3) 3.07 3.14 2.77 2.57 2.92 0.93", "Zn 62 (4 O) 3.15 -18.3 -14.0 -14.3 -14.7 0.94", "O 129 (InGaZn) 3.22 3.95 4.81 4.39 5.05 0.68", "Ga 40 (4 O) 3.25 13.5 12.2 12.2 12.6 0.46", "O 131 (In2Zn2) 3.34 -2.33 2.93 2.80 3.08 0.79", "O 115 (In2Ga) 3.53 5.57 5.21 4.76 5.51 0.56", "O 112 (InZn3, was In2Zn2) 3.61 2.34 3.26 3.08 3.39 0.45", "In 26 (6 O, was 5 O) 3.65 -309 -336 -335 -352 0.15", "O 94 (Zn4) 3.72 -1.98 -1.84 -1.88 -1.85 0.49", "O 77 (In4) 3.75 -2.72 4.03 3.83 4.24 0.41", "In 10 (5 O) 3.99 273 372 369 394 0.68"]}, "run_times": ["r²SCAN ground state, with core levels and field gradients, in VASP, 2 runs (160 to 161 atoms): 564 to 739 s each on 16 vCPUs (AMD EPYC).", "LAK ground state, with core levels and field gradients, in VASP (160 atoms): 813 s on 16 vCPUs (AMD EPYC).", "HSE06 ground state, with core levels and field gradients, in VASP (160 atoms): 3,359 s on 16 vCPUs (AMD EPYC)."]}